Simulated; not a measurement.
{"formula": "ScRhAl", "space_group": "Imma", "property": "Bader charges", "method": {"name": "r²SCAN, with Bader's analysis of the density", "program": "our DFT code", "known_error": "In our tests on over 100 crystals, our DFT code's and VASP's mean charges of an element differed by 0.01 e in the median, and by about 0.3 e at most, in perchlorates, where our DFT code's match a calculation with all the electrons."}, "notes": ["A Bader charge is not an oxidation state: in a salt it's usually smaller, and in an alloy it also counts how the atoms share the space.", "Our own script averages the atoms' charges, and gives any maximum of the density on a bond between two like atoms of a non-metal or metalloid to those atoms.", "Electrons between the atoms, as in an electride, count as an atom's unless the density has a maximum there."], "values": {"mean_charges_e": {"Sc": 1.53, "Rh": -2.52, "Al": 0.99}, "mean_basin_volumes_Å3": {"Sc": 11.5, "Rh": 26.9, "Al": 11.2}}, "structure": {"cell": {"a": 5.222, "b": 5.501, "c": 6.905}, "sites": [["Sc", "4e", 0, 0.25, 0.6356], ["Rh", "4a", 0, 0, 0], ["Al", "4c", 0.25, 0.25, 0.25]], "relaxed_in": "r²SCAN", "starting_structure": "a calculated one from the Alexandria database"}, "ground_state": {"method": "r²SCAN", "program": "our DFT code", "energy_above_hull_meV_per_atom": 72, "magnetic_order": "none"}, "notes_on_the_results": {"notes": ["The remaining notes are on the crystal's structure and ground state.", "Another structure of this formula, one from Alexandria in space group Pnma, lies 39 meV per atom below the crystal."]}, "run_times": {"this_property": ["Our DFT code, r²SCAN single point with Bader charges (6 atoms, 10×10×10 k-mesh): 31 s on 4 vCPUs (Intel Xeon)."]}}